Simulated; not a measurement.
{"kind": "the pinning of a ferroelectric domain wall by a point defect", "material": "Hf₀.₅Zr₀.₅O₂ (ordered, in planes that alternate along a)", "phase": "the polar orthorhombic phase (Pca2₁), with its long axis a, its polar and spacer layers of oxygen stacked along b, and its polar axis c. Its non-polar parent is taken as the cubic fluorite", "condition": "on its own relaxed lattice", "wall": "head-to-tail 90° wall on (011), a twin that exchanges b and c, by the operation (a,c,b)", "domains": "B is A under the operation (a,c,b) about a cation's site of the cubic fluorite. The tetragonal pattern is the oxygen columns' alternating shift along a.", "route": "As the wall moves, each oxygen stays within its own tetrahedron of cations.", "defect": "a proton bound to O, with a charge of +1", "site": "at (0.25, 0.75, 0.75) of the non-polar parent's cell. The oxygen's site has 3 cation neighbours in A and 3 in B", "method": "Plane-wave PAW DFT at 0 K, with no applied field and no zero-point energy, in our DFT code, whose builds are named with the runs below. The main method is r²SCAN+rVV10, on whose forces the structures were relaxed. The periodic cell has 264 sites and two walls, and is 39 Å long. Its vectors are held at the clean cell's, midway through a step. The defect repeats every 8.9 Å along the wall, one to 75 Å², and every energy is for that area. A uniform background balances its charge, with no correction. Its images make a charged sheet, whose field can attract a wall that is more polarisable than a domain. One wall was put at 4 places, 3.6 Å apart. At each, the defect began on its own site, wherever the switching had carried that, and its diffusion wasn't searched. Deep in a domain the defect lies 11.0 Å or more from either wall. Each time DFT relaxed it, the learned potential PET-MAD then relaxed 11 shaken copies, and DFT tried the lowest other forms that it found, and those from the wall's other places, if any. PET-MAD also relaxed up to 14 starts each time with one nearby oxygen moved by about 1 Å. DFT tried up to three low forms from those, and any like forms from the other places, short of a hop, which lowered none of the structures. Switching carries the defect along, and a wall that leaves it behind wasn't calculated. A wall's stated distance leaves out any slide or lean of under a fifth of a step. At its lowest place, the host's moves and any empty site count from a clean cell whose wall lies only about there, which can shift them by 0.1 Å or more. A climbing elastic band joins each place to the next. It began on the clean wall's path, and on another too where PET-MAD found a lower one from other orders of the moving rows. The values in r²SCAN, PBEsol, LDA and HSE06 are single points on the main method's structures, stretched to each one's own lattice, which tend to agree better than separate relaxations would. Our DFT code's energies are on a shifted 2×2×1 k-mesh, at a cutoff of 540 eV (510 in HSE06). Its search for lower electronic states was on for each of those points, which were closed shells, without spin.", "numerical_checks": "For 55 cases in AlN, GaN and ZnO, a cell of 1.5 or 2 times the area, with longer columns, changed 54 bindings by 0.012 eV on average (7% of their mean size, and 0.15 eV at most, though some under 0.04 eV rose by half or more), and one by 0.22 eV, or 46% (GaN's N vacancy with a charge of +3, which took another form in the wider cell). But the barrier through the defect, less the clean wall's, fell in 46 of the 47 that have one, on average by about 100% of its mean size, and in nine enough to change its sign. For three defects in PbTiO₃, at 2.25 times the area, those two changes were 27% and 87%. For six at HfO₂'s Pbca wall, at twice the area, they were 7% and 104%, and for a charged vacancy the second changed sign. At another of HfO₂'s (010) walls three bindings fell by 8 to 38%, most for a charged vacancy that had held the wall partway through a step. So barriers, and such bindings, hold only for the cell that is named. Other walls of fluorites, and the niobates, hadn't been compared so. In 16 cases VASP's bindings on the same structures differed by 4% on average. Three times as many shaken copies changed none of 15 defects in AlN, HfO₂ and PbTiO₃ by over 1 meV, but shakes can miss a lower form altogether. Only fluorites can have had such starts, and the method says if they did. ", "series": ["The head-to-tail 90° wall on (011), a twin that exchanges b and c, by the operation (a,c,b), moving so that each oxygen stays within its own tetrahedron of cations, in Hf₀.₅Zr₀.₅O₂ (ordered, in planes that alternate along a), on its own relaxed lattice, with a defect at (0.25, 0.75, 0.75) of the non-polar parent's cell, in a supercell of 264 sites, changing the defect", "The head-to-tail 90° wall on (011), a twin that exchanges b and c, by the operation (a,c,b), moving so that each oxygen stays within its own tetrahedron of cations, with a proton bound to O, with a charge of +1, at (0.25, 0.75, 0.75) of the non-polar parent's cell, in a supercell of 264 sites, changing the crystal"], "lab_check": "No measured wall energy, barrier or binding energy was found for HfO₂ or ZrO₂, so these values are unchecked. Of the first twelve 180° walls calculated in Hf₀.₅Zr₀.₅O₂, the main method's lowest is the one that is locally Pbca, which is the one that has been imaged (PMC8814215). That is a weak test, since earlier calculations agree. A preprint's line scans find more La at two of HfO₂'s walls than in the domains (arXiv:2603.15041), and our mark, set beforehand, was that La paired with a vacancy binds by over 0.05 eV at more than half of the walls. It does so at four of the six that were calculated, one of them by only 0.07 eV, and the other two give no binding, since the vacancy hops. That too is weak, as it tests only a sign, and our rule for telling a hop was settled after those runs.", "doubts": ["Some of these results are doubtful; see the notes after them."], "frame": "The wall lies in the xy plane, with the domain A above it and B below, and a step moves it upwards, so that B grows. From the non-polar parent, A's cations are shifted against its anions towards +x, and B's towards −x, and at a 90° wall both towards +z as well. A row is a line of atoms along x.", "meanings": "The binding energy is how far the lowest of the wall's places lies below the defect deep in the domain that it prefers. It's about zero or negative for a defect that repels the wall. It's counted from the named site, and another may be far lower even in a domain. The highest climb is the largest rise from any place to a later one as the wall passes, where steps beyond those calculated are taken to have the clean barrier.", "binding_energy_eV": {"r²SCAN+rVV10": 0.259, "r²SCAN": 0.241, "PBEsol": 0.278, "LDA": 0.312, "HSE06": 0.243}, "energy_deep_in_B_less_that_deep_in_A_eV": {"r²SCAN+rVV10": 0.0, "r²SCAN": 0.0, "PBEsol": -0.001, "LDA": 0.0, "HSE06": -0.001}, "clean_wall's_barrier_eV": {"r²SCAN+rVV10": 0.067, "r²SCAN": 0.054, "PBEsol": 0.068, "LDA": 0.088, "HSE06": 0.041}, "highest_climb_to_pass_the_defect_upwards_and_downwards_eV": {"r²SCAN+rVV10": [0.434, 0.652], "r²SCAN": [0.417, 0.621], "PBEsol": [0.368, 0.608], "LDA": [0.4, 0.641], "HSE06": [0.399, 0.601]}, "agreement": "The methods agree on the sign of the defect's binding energy to the wall, and span 23% of the largest value. The methods agree on the sign of the highest climb to pass the defect, in the harder direction, less the clean wall's barrier, and span 8% of the largest value.", "as_the_wall_passes": {"states": ["defect deep in A", "wall 3.9 Å below the proton's anion", "top of band 1", "wall 1.0 Å above the proton's anion", "top of band 2", "wall 6.8 Å above the proton's anion", "defect deep in B"], "energies_eV": {"r²SCAN+rVV10": [0.0, -0.041, 0.393, -0.259, 0.056, 0.037, 0.0], "r²SCAN": [0.0, -0.037, 0.38, -0.241, 0.029, 0.02, 0.0], "PBEsol": [0.0, -0.038, 0.329, -0.278, 0.039, 0.021, -0.001], "LDA": [0.0, -0.04, 0.329, -0.312, 0.074, 0.04, 0.0], "HSE06": [0.0, -0.042, 0.357, -0.244, 0.017, 0.017, -0.001]}}, "in_r²SCAN+rVV10": {"clean_wall_energy_mJ_per_m2": 290, "single_domain": {"lattice_Å": {"a": 5.251, "b": 5.039, "c": 5.063}, "change_of_polarisation_as_the_wall_passes_by_Berry_phases_µC_per_cm2": 76.5}, "deep_in_A": {"a proton bound to O": {"distances_to_the_nearest_counter_ions_Å": [0.97, 1.97], "Bader_charge": 0.57}, "furthest_move_of_a_host_atom": "Hf, by 0.17 Å"}, "deep_in_B": {"a proton bound to O": {"distances_to_the_nearest_counter_ions_Å": [0.97, 1.97], "Bader_charge": 0.57}, "furthest_move_of_a_host_atom": "Hf, by 0.17 Å"}, "at_the_lowest_of_the_wall's_places": {"a proton bound to O": {"distances_to_the_nearest_counter_ions_Å": [1.0, 1.62], "Bader_charge": 0.59}, "furthest_move_of_a_host_atom": "O, by 0.39 Å"}}, "from_the_last_filled_level_to_the_first_empty_one_on_the_k-mesh_deep_in_A_deep_in_B_and_at_the_lowest_place_eV": {"about": "The charged sheet bends the bands across this cell, which can narrow these by 1 eV or more, and in a squat cell its images can widen them. So they're neither the crystal's gap nor a lone defect's level.", "r²SCAN+rVV10": [4.35, 4.39, 4.29], "HSE06": [5.44, 5.48, 5.39], "with_the_walls_and_no_defect": {"r²SCAN+rVV10": 4.63, "HSE06": 5.75}}, "structure_in_r²SCAN+rVV10": {"about": "The atoms within 3.9 Å of the defect at the lowest of the wall's places, in Å from it.", "atoms": ["H 0.000 0.000 0.000", "O -0.713 0.628 -0.305", "O 0.511 -0.921 1.232", "Hf -1.131 0.076 1.965", "O -1.209 -1.964 -0.671", "O 0.253 1.706 1.726", "Hf -1.440 -0.352 -2.045", "O 2.317 1.005 0.040", "O 0.613 -0.924 -2.331", "Zr 0.650 2.577 -0.086", "Zr 0.584 -2.758 -0.067", "O 2.354 -1.593 -0.173", "O 1.145 1.767 -2.040", "Hf 2.332 0.015 -1.833", "Hf 2.463 -0.249 1.700", "O -2.727 -1.183 1.532", "O -1.215 3.233 -0.598", "O -2.781 1.418 1.677", "O -2.934 1.228 -1.703", "O -0.915 -1.515 3.418", "O -1.159 1.044 -3.547"]}, "notes_on_the_results": {"doubts": ["The potential steps by 0.17 V at the wall, and the periodic cell distorts that, which can move this charged defect's energies by about 0.08 eV.", "At 2 of its places the flat wall was no minimum, and all or part of it moved with no barrier.", "At its lowest place the wall is partway through a step. Holding it there costs more for a larger area, so the binding depends on the defects' spacing."]}, "run_times": ["r²SCAN+rVV10 relaxation of the unit cell in our DFT code, with starts or steps proposed by the learned potential PET-MAD, and its Berry phases (12 atoms): 67 s on 8 vCPUs (AMD EPYC).", "r²SCAN+rVV10 relaxations and elastic bands of a clean wall in our DFT code, with starts or steps proposed by the learned potential PET-MAD and a rough term for long-range fields (132 atoms): 2,234 s on 16 vCPUs (AMD EPYC).", "r²SCAN+rVV10 single points in our DFT code, with a search for lower electronic states, 3 runs (132 to 265 atoms): 2,261 to 4,255 s each on 16 vCPUs (Intel Xeon).", "r²SCAN+rVV10 relaxations and elastic bands of the clean wall in the defect's cell, in our DFT code, with starts or steps proposed by the learned potential PET-MAD (264 atoms): 5,645 s on 32 vCPUs (Intel Xeon).", "r²SCAN+rVV10 relaxations of the defect with the wall at one place, in our DFT code, with starts or steps proposed by the learned potential PET-MAD, 6 runs (265 atoms): 575 to 1,362 s each on 16 vCPUs (AMD EPYC, Intel Xeon).", "r²SCAN+rVV10 relaxations in our DFT code, where the defect's forms at the wall's places differed, from each other's (265 atoms): 1,839 s on 16 vCPUs (AMD EPYC).", "a search by the learned potential PET-MAD for forms of the defect with one anion moved far, and r²SCAN+rVV10 relaxations in our DFT code of any low ones, 6 runs: 175 to 292 s each on 16 vCPUs (AMD EPYC, Intel Xeon).", "r²SCAN+rVV10 elastic bands of one step of the wall, in our DFT code, with starts or steps proposed by the learned potential PET-MAD, 2 runs (265 atoms): 5,971 to 6,187 s each on 16 vCPUs (Intel Xeon).", "r²SCAN relaxation of the unit cell in our DFT code, with starts or steps proposed by the learned potential PET-MAD, and its Berry phases (12 atoms): 382 s on 8 vCPUs (Intel Xeon).", "r²SCAN single points in our DFT code, with a search for lower electronic states, 2 runs (264 to 265 atoms): 1,920 to 3,020 s each on 16 vCPUs (AMD EPYC, Intel Xeon).", "PBEsol relaxation of the unit cell in our DFT code, with starts or steps proposed by the learned potential PET-MAD, and its Berry phases (12 atoms): 91 s on 8 vCPUs (AMD EPYC).", "PBEsol single points in our DFT code, with a search for lower electronic states, 2 runs (264 to 265 atoms): 416 to 665 s each on 16 vCPUs (AMD EPYC, Intel Xeon).", "LDA relaxation of the unit cell in our DFT code, with starts or steps proposed by the learned potential PET-MAD, and its Berry phases (12 atoms): 161 s on 8 vCPUs (Intel Xeon).", "LDA single points in our DFT code, with a search for lower electronic states, 2 runs (264 to 265 atoms): 632 to 1,399 s each on 16 vCPUs (AMD EPYC, Intel Xeon).", "HSE06 relaxation of the unit cell in our DFT code, with starts or steps proposed by the learned potential PET-MAD (12 atoms): 289 s on 8 vCPUs (Intel Xeon).", "HSE06 single points in our DFT code, with a search for lower electronic states (264 atoms): 8,632 s on 32 vCPUs (Intel Xeon).", "HSE06 single points in our DFT code, with a search for lower electronic states (265 atoms): 283 s on one H100."]}